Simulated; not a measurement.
{"formula": "Rb3Ce2MgS6", "space_group": "C2/m", "property": "magnetic ground state among collinear orders", "method": {"name": "r²SCAN+rVV10", "program": "dft", "known_error": "On compounds of Ce, Yb and the actinides in our tests, it told rightly whether a magnet has a net moment or is an antiferromagnet in 29 of 41, and gave moments to 30 of 43 that have no magnetic order. Its competing phases and elements may have used any of our builds. Put on one zero, their energies agreed within 0.13 meV per atom in nine of ten, but about one magnetic run in fifty ended in another state."}, "notes": ["The moments are spins alone, and a site's is that within a sphere whose radius is about 0.4 of its atom's shortest bond.", "The polarisation is averaged over about 0.1 eV.", "r²SCAN leaves the 4f electron of trivalent Ce at the Fermi level, which can make an insulator a metal. A partly filled 4f shell has several states in r²SCAN, and a calculation can end in one that is up to 0.1 eV per atom above the lowest.", "r²SCAN+rVV10 can give a metal moments that are too large, or that the real one lacks, and can choose the wrong order.", "The moment on Ce is the spin alone, without the orbital moment, which opposes the spin and is usually larger."], "caution": "Some of these results are doubtful; see the notes after them.", "structure": {"cell": {"a": 7.065, "b": 12.243, "c": 7.937, "beta": 107.26}, "sites": [["Rb", "2a", 0, 0, 0], ["Rb", "4g", 0, 0.3344, 0], ["Ce", "4h", 0, 0.1668, 0.5], ["Mg", "2d", 0, 0.5, 0.5], ["S", "4i", 0.2373, 0, 0.6912], ["S", "8j", 0.2274, 0.3369, 0.6925]], "relaxed_in": "r²SCAN+rVV10", "starting_structure": "a calculated one from the Alexandria database"}, "values": {"magnetic_order": "ferromagnetic", "kind_of_order_is_decided_in_this_method": false, "net_moment_μB_per_formula_unit": 1.0, "magnetisation_T": 0.036, "site_moments_μB": {"Ce": 0.56}, "spin_polarisation_at_fermi_level_percent": 100, "whole_band_gap_of_the_insulating_spin_eV": 2.45, "list_of_orders": [{"order": "spins opposed in 1/3 of the Ce–Ce pairs at 4.08 Å and half at 7.94 Å", "energy_meV_per_magnetic_atom": -69}, {"order": "spins opposed in 2/3 of the Ce–Ce pairs at 4.08 Å and half at 7.94 Å", "energy_meV_per_magnetic_atom": -68}, {"order": "spins opposed in 2/3 of the Ce–Ce pairs at 4.08 Å and all at 7.94 Å", "energy_meV_per_magnetic_atom": -67}, {"order": "spins opposed in 2/3 of the Ce–Ce pairs at 4.08 Å and none at 7.94 Å", "energy_meV_per_magnetic_atom": -67}, {"order": "spins opposed in all of the Ce–Ce pairs at 4.08 Å and all at 7.94 Å", "energy_meV_per_magnetic_atom": -66}, {"order": "parallel spins", "energy_meV_per_magnetic_atom": 0}]}, "ground_state": {"method": "r²SCAN+rVV10", "program": "dft", "energy_above_hull_meV_per_atom": 13}, "notes_on_the_results": {"notes": ["By their coarse meshes of k-points, the list's energies can be several meV off.", "The magnetic order is undecided, since the lowest states are too close to rank with confidence. One of them has opposed spins and no net moment, and the values are for another.", "This is the lowest state found from 11 collinear starts. The list's distances and energies, per Ce, are from rougher runs with fewer k-points, on the structure relaxed from parallel spins. With the full k-points, and relaxed only where that promised a gain, the best other state lies 1.4 meV per Ce higher. The list leaves out further states, from −66 up.", "The rougher runs and the final ones disagree by far more than their k-points explain, so they probably reached different fillings of the orbitals. So the differences from parallel spins in the list aren't couplings of the spins, and the order is in doubt.", "The ground state's Fermi level lies less than 0.1 eV above a gap of about 1.3 eV, with 1 electron between them for every 12 atoms, and less than 0.1 eV below a gap of about 0.6 eV, with 1 hole between them for every 12 atoms. It is a half-metal, with its gap in the minority spin."]}}